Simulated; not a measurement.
{"formula": "TaW6Mo", "space_group": "P4/mmm", "property": "plasma frequency and Fermi velocity", "method": {"name": "r²SCAN", "program": "The DFT code and BoltzTraP2 26.3.1", "known_error": "In our tests on 28 metals, its plasma frequencies missed the measured ones by 13% in the median and were mostly too high, most of all in the magnets Fe and FeSn, at 1.7 and 2.6 times the measured."}, "notes": ["BoltzTraP2 interpolated the bands from 390 irreducible k-points. The sums over the Fermi surface are at 300 K, without spin–orbit coupling. The plasma frequency is Drude's, unscreened. All electrons are taken to have one mean free path λ, which isn't calculated. Correlations that make electrons heavier are left out."], "structure": {"cell": {"a": 4.494, "c": 6.371}, "sites": [["Ta", "1a", 0, 0, 0], ["W", "1b", 0, 0, 0.5], ["W", "1c", 0.5, 0.5, 0], ["W", "4i", 0, 0.5, 0.2528], ["Mo", "1d", 0.5, 0.5, 0.5]], "relaxed_in": "r²SCAN", "starting_structure": "a calculated one from the Open Quantum Materials Database"}, "values": {"plasma_frequency_eV": 6.07, "rms_fermi_velocity_1e5_m_per_s": 8.32, "resistivity_times_mean_free_path_1e-16_ohm_m2": 12.7, "lowest_plasma_frequency_eV": 6.06, "highest_plasma_frequency_eV": 6.09, "resistivity_times_mean_free_path_along_best_axis_1e-16_ohm_m2": 12.2, "resistivity_times_mean_free_path_along_worst_axis_1e-16_ohm_m2": 13.0}, "ground_state": {"method": "r²SCAN", "program": "dft", "energy_above_hull_meV_per_atom": 10, "magnetic_order": "none"}, "notes_on_the_results": {"notes": ["The plasma frequency is 6.06 eV in the ab plane and 6.09 along c, with a root mean square of 6.07. On their own k-mesh, these sums have 0.33 states per eV and atom at the Fermi level.", "The resistivity times λ is 13.0 × 10⁻¹⁶ Ω m² in the ab plane and 12.2 along c, with a harmonic mean of 12.7."]}, "run_times": {"this_property": ["r²SCAN single point with band energies, 2 runs (8 atoms, 360 k-points): 14 s (bands at 72 k-points) and 16 s (bands at 168 k-points) on 4 vCPUs (AMD EPYC).", "r²SCAN single point with band energies, 3 runs (8 atoms, 360 k-points): from 9 s (bands at 390 k-points) to 11 s (bands at 320 k-points) on 16 vCPUs (AMD EPYC), summing to 30 s.", "BoltzTraP2, band interpolation and Boltzmann transport, 3 runs (8 atoms, 11 bands): from 21 s (72 irreducible k-points) to 26 s (390 irreducible k-points) on 4 vCPUs (AMD EPYC), summing to 68 s.", "Together these used 15 vCPU-minutes."]}}